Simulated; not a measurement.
{"formula": "SrAu6Al", "space_group": "R-3m", "property": "relaxed structure and formation energy", "method": {"name": "r²SCAN", "program": "dft", "known_error": "On alloys and other crystals with few anions or none in our tests, it missed measured formation enthalpies by 0.05 eV per atom and volumes by 1.5% on average. Its competing phases and elements may have used any of our builds. Put on one zero, their energies agreed within 0.13 meV per atom in nine of ten, but about one magnetic run in fifty ended in another state."}, "notes": ["A learned potential took the relaxation's first steps, and DFT finished it. No distortion of lower symmetry was looked for, except any that an order of spins or orbitals brings, so the crystal may be unstable against one.", "The values with spin–orbit coupling rest on a further run, with no atom moved. All the others leave it out.", "The hull is built from a list of measured and predicted phases of these elements, in the same method. Most of those were relaxed by a learned potential and then loosely by DFT, which in a few left the potential's cell as it was.", "In our tests the cohesive energies of 22 transition metals missed by 0.4 eV per atom on average, and a compound carries its elements' errors in proportion.", "The states at the Fermi level are averaged over about 0.1 eV.", "The formation energy is relative to fcc Sr (ferromagnetic in r²SCAN, unlike the real metal; the moments lower that metal by about 8 meV per Sr atom), fcc Au and fcc Al.", "Our list of phases has no other structure of this formula, so none was compared."], "structure": {"cell": {"a": 6.917, "c": 12.657}, "sites": [["Sr", "3a", 0, 0, 0], ["Au", "18h", 0.1327, 0.8673, 0.2285], ["Al", "3b", 0, 0, 0.5]], "relaxed_in": "r²SCAN", "before_relaxation": {"source": "a calculated one from the Alexandria database", "space_group": "R-3m", "cell": {"a": 7.005, "c": 12.72}, "sites": [["Sr", "3a", 0, 0, 0], ["Au", "18h", 0.1326, 0.8674, 0.2282], ["Al", "3b", 0, 0, 0.5]]}}, "values": {"formation_energy_eV_per_atom": -0.41, "energy_above_hull_meV_per_atom": 62, "cohesive_energy_eV_per_atom": 3.65, "band_gap_eV": 0.0, "states_at_fermi_level_per_eV_per_atom": 0.19, "unenhanced_sommerfeld_coefficient_mJ_per_K2_per_mol_of_atoms": 0.45, "density_g_per_cm3": 12.31, "volume_Å3_per_atom": 21.85, "magnetic_order": "none", "formation_energy_with_spin_orbit_eV_per_atom": -0.409, "band_gap_with_spin_orbit_eV": 0.0, "states_at_fermi_level_with_spin_orbit_per_eV_per_atom": 0.2, "dimensions_of_bonding": 3, "is_polar": false, "nearest_neighbours_Å": {"Au–Al": 2.53, "Sr–Au": 3.3}, "neighbours": {"Sr": "18 Au (6 at 3.30 and 12 at 3.73 Å)", "Au": "1 Al at 2.53 Å, 5 Au (2 at 2.75, 1 at 2.78 and 2 at 2.87 Å) and 3 Sr (1 at 3.30 and 2 at 3.73 Å)", "Al": "6 Au at 2.53 Å"}, "lowest_mixture_of_other_formulas": [{"formula": "SrAu5", "space_group": "P6/mmm", "share_of_atoms": 0.628, "formation_energy_eV_per_atom": -0.482, "structure_is_from": "the Materials Project"}, {"formula": "Au7Al4", "space_group": "P2_1/m", "share_of_atoms": 0.26, "formation_energy_eV_per_atom": -0.349, "structure_is_from": "our own calculations"}, {"formula": "Sr2Au6Al3", "space_group": "R-3c", "share_of_atoms": 0.112, "formation_energy_eV_per_atom": -0.702, "structure_is_by_analogy": true}], "energy_above_that_mixture_meV_per_atom": 62}, "notes_on_the_results": {"notes": ["No lower state came from starting with parallel spins."]}, "run_times": {"relaxation_and_ground_state": ["The learned potential PET-MAD, first guess at the structure, which DFT may not use (8 atoms): 12 s on 4 vCPUs (AMD EPYC).", "r²SCAN single point, 5 runs (8 atoms): from 6 s (4×4×4 k-mesh, spin-polarised) to 15 s (676 k-points) on 4 vCPUs (Intel Xeon), summing to 49 s.", "r²SCAN relaxation (8 atoms, 256 k-points, 5 steps): 11 s on 16 vCPUs (Intel Xeon).", "r²SCAN single point with band energies (8 atoms, 7×7×7 k-mesh, bands at 158 k-points): 6 s on 16 vCPUs (AMD EPYC).", "r²SCAN single point with density of states (8 atoms, 5×5×5 k-mesh, 10×10×10 k-mesh for the density of states): 18 s on 4 vCPUs (Intel Xeon).", "r²SCAN+SOC single point with density of states (8 atoms, 5×5×5 k-mesh, 10×10×10 k-mesh for the density of states): 29 s on 16 vCPUs (Intel Xeon).", "Together these used 18 vCPU-minutes."]}}